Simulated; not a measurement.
{"series": "A molecule breaks one of its bonds on a bare surface (the surface: bare TiN(111), ending in Ti)", "what_changes": "the etchant", "about": "These values are gathered from the members' own records, and the series may have further members that aren't given here. A pair of members is compared in the methods that have both. The methods disagree on it if two put it in opposite orders, each by more than any stated margin, and it's otherwise too close to tell if one is within that margin. Signs are counted likewise. A percentage is null where the mean size is within the margin. Agreement between methods doesn't show that they're right.", "quantities": [{"quantity": "the barrier from the lowest earlier minimum on the surface to the saddle, in eV", "methods_and_checks": ["Plane-wave PAW DFT on slabs in the DFT code, with no zero-point terms. A learned potential proposed the structures, r²SCAN+rVV10 converged them, and any other method is a single point on those. This sort of step hasn't been checked against measurements. Where 17 saddles from the same search were set against experiments, mostly for small molecules on silicon and metals, r²SCAN+rVV10's energy from the gas was off by 0.38 eV on average (70% of their mean size), and too low in 16. In a related check of 14 measured bonds of H, O, Cl and I atoms to metals, r²SCAN+rVV10 overbound by a mean 12% (28% in the four with a halogen), where RPBE erred by 5%. RPBE has no dispersion term, so can put a state that dispersion binds, as it does a large adsorbed molecule, far too high. The methods' agreement is therefore also counted without it."], "members": [{"member": "CCl₄", "note": "A path with no barrier was found."}, {"member": "CF₄", "note": "Its own record lists a doubt.", "r²SCAN+rVV10": 0.68, "rev-vdW-DF2": 0.51, "RPBE": 0.92}, {"member": "CHF₃", "note": "Its own record lists a doubt.", "r²SCAN+rVV10": 0.48, "rev-vdW-DF2": 0.37, "RPBE": 0.62}, {"member": "CH₃Cl", "note": "A path with no barrier was found."}, {"member": "CH₃F", "note": "Its own record lists a doubt.", "r²SCAN+rVV10": 0.27, "rev-vdW-DF2": 0.17, "RPBE": 0.37}, {"member": "ClF₃", "note": "A path with no barrier was found."}, {"member": "Cl₂", "note": "A path with no barrier was found."}, {"member": "HBr", "note": "A path with no barrier was found."}, {"member": "HCl", "note": "A path with no barrier was found."}, {"member": "HF", "note": "Its own record lists a doubt.", "r²SCAN+rVV10": 0.01, "rev-vdW-DF2": 0.0, "RPBE": 0.02}, {"member": "NF₃", "note": "A path with no barrier was found."}, {"member": "O₂", "note": "A path with no barrier was found."}, {"member": "O₃", "note": "A path with no barrier was found."}, {"member": "SF₆", "note": "A path with no barrier was found."}, {"member": "XeF₂", "note": "A path with no barrier was found."}], "agreement": {"margin": 0.03, "all methods but RPBE": {"on_each_member's_sign": {"agree": 3, "disagree": 0, "too_close_to_tell": 1}, "on_each_pair's_order": {"agree": 6, "disagree": 0}}, "all methods": {"on_each_member's_sign": {"agree": 3, "disagree": 0, "too_close_to_tell": 1}, "on_each_pair's_order": {"agree": 6, "disagree": 0}}, "rev-vdW-DF2 against r²SCAN+rVV10": {"on_each_member's_sign": {"agree": 3, "disagree": 0, "too_close_to_tell": 1}, "on_each_pair's_order": {"agree": 6, "disagree": 0}, "mean_difference": -0.0975, "mean_absolute_difference_as_percent_of_the_mean_size": 27.1, "mean_absolute_difference_in_changes_between_members_as_percent_of_their_mean_size": 22.1}, "RPBE against r²SCAN+rVV10": {"on_each_member's_sign": {"agree": 3, "disagree": 0, "too_close_to_tell": 1}, "on_each_pair's_order": {"agree": 6, "disagree": 0}, "mean_difference": 0.122, "mean_absolute_difference_as_percent_of_the_mean_size": 34.0, "mean_absolute_difference_in_changes_between_members_as_percent_of_their_mean_size": 32.9}}}, {"quantity": "the largest rise on the whole way from the reactants to the products, any desorption included, in eV", "methods_and_checks": ["Plane-wave PAW DFT on slabs in the DFT code, with no zero-point terms. A learned potential proposed the structures, r²SCAN+rVV10 converged them, and any other method is a single point on those. This sort of step hasn't been checked against measurements. Where 17 saddles from the same search were set against experiments, mostly for small molecules on silicon and metals, r²SCAN+rVV10's energy from the gas was off by 0.38 eV on average (70% of their mean size), and too low in 16. In a related check of 14 measured bonds of H, O, Cl and I atoms to metals, r²SCAN+rVV10 overbound by a mean 12% (28% in the four with a halogen), where RPBE erred by 5%. RPBE has no dispersion term, so can put a state that dispersion binds, as it does a large adsorbed molecule, far too high. The methods' agreement is therefore also counted without it."], "members": [{"member": "CCl₄", "note": "No saddle was found. Its own record lists a doubt.", "r²SCAN+rVV10": 0.0}, {"member": "CF₄", "note": "Its own record lists a doubt.", "r²SCAN+rVV10": 0.68, "rev-vdW-DF2": 0.51, "RPBE": 1.0}, {"member": "CHF₃", "note": "Its own record lists a doubt.", "r²SCAN+rVV10": 0.48, "rev-vdW-DF2": 0.37, "RPBE": 0.8}, {"member": "CH₃Cl", "note": "No saddle was found. Its own record lists a doubt.", "r²SCAN+rVV10": 0.0}, {"member": "CH₃F", "note": "Its own record lists a doubt.", "r²SCAN+rVV10": 0.27, "rev-vdW-DF2": 0.17, "RPBE": 0.37}, {"member": "ClF₃", "note": "No saddle was found. Its own record lists a doubt.", "r²SCAN+rVV10": 0.0}, {"member": "Cl₂", "note": "No saddle was found. Its own record lists a doubt. Its path starts with one bond already parted, for which no saddle was located.", "r²SCAN+rVV10": 0.0}, {"member": "HBr", "note": "No saddle was found. Its own record lists a doubt.", "r²SCAN+rVV10": 0.0}, {"member": "HCl", "note": "No saddle was found. Its own record lists a doubt.", "r²SCAN+rVV10": 0.0}, {"member": "HF", "note": "Its own record lists a doubt.", "r²SCAN+rVV10": 0.01, "rev-vdW-DF2": 0.0, "RPBE": 0.02}, {"member": "NF₃", "note": "No saddle was found. Its own record lists a doubt.", "r²SCAN+rVV10": 0.0}, {"member": "O₂", "note": "No saddle was found. Its own record lists a doubt.", "r²SCAN+rVV10": 0.0}, {"member": "O₃", "note": "No saddle was found. Its own record lists a doubt.", "r²SCAN+rVV10": 0.0}, {"member": "SF₆", "note": "No saddle was found. Its own record lists a doubt.", "r²SCAN+rVV10": 0.0}, {"member": "XeF₂", "note": "No saddle was found. Its own record lists a doubt.", "r²SCAN+rVV10": 0.0}], "agreement": {"margin": 0.03, "all methods but RPBE": {"on_each_member's_sign": {"agree": 3, "disagree": 0, "too_close_to_tell": 1}, "on_each_pair's_order": {"agree": 6, "disagree": 0}}, "all methods": {"on_each_member's_sign": {"agree": 3, "disagree": 0, "too_close_to_tell": 1}, "on_each_pair's_order": {"agree": 6, "disagree": 0}}, "rev-vdW-DF2 against r²SCAN+rVV10": {"on_each_member's_sign": {"agree": 3, "disagree": 0, "too_close_to_tell": 1}, "on_each_pair's_order": {"agree": 6, "disagree": 0}, "mean_difference": -0.0975, "mean_absolute_difference_as_percent_of_the_mean_size": 27.1, "mean_absolute_difference_in_changes_between_members_as_percent_of_their_mean_size": 22.1}, "RPBE against r²SCAN+rVV10": {"on_each_member's_sign": {"agree": 3, "disagree": 0, "too_close_to_tell": 1}, "on_each_pair's_order": {"agree": 6, "disagree": 0}, "mean_difference": 0.188, "mean_absolute_difference_as_percent_of_the_mean_size": 52.1, "mean_absolute_difference_in_changes_between_members_as_percent_of_their_mean_size": 51.8}}}, {"quantity": "the saddle's energy from the gas, in eV", "methods_and_checks": ["Plane-wave PAW DFT on slabs in the DFT code, with no zero-point terms. A learned potential proposed the structures, r²SCAN+rVV10 converged them, and any other method is a single point on those. This sort of step hasn't been checked against measurements. Where 17 saddles from the same search were set against experiments, mostly for small molecules on silicon and metals, r²SCAN+rVV10's energy from the gas was off by 0.38 eV on average (70% of their mean size), and too low in 16. In a related check of 14 measured bonds of H, O, Cl and I atoms to metals, r²SCAN+rVV10 overbound by a mean 12% (28% in the four with a halogen), where RPBE erred by 5%. RPBE has no dispersion term, so can put a state that dispersion binds, as it does a large adsorbed molecule, far too high. The methods' agreement is therefore also counted without it."], "members": [{"member": "CCl₄", "note": "A path with no barrier was found."}, {"member": "CF₄", "note": "Its own record lists a doubt.", "r²SCAN+rVV10": 0.52, "rev-vdW-DF2": 0.4, "RPBE": 1.0}, {"member": "CHF₃", "note": "Its own record lists a doubt.", "r²SCAN+rVV10": 0.22, "rev-vdW-DF2": 0.21, "RPBE": 0.8}, {"member": "CH₃Cl", "note": "A path with no barrier was found."}, {"member": "CH₃F", "note": "Its own record lists a doubt.", "r²SCAN+rVV10": -0.25, "rev-vdW-DF2": -0.25, "RPBE": 0.35}, {"member": "ClF₃", "note": "A path with no barrier was found."}, {"member": "Cl₂", "note": "A path with no barrier was found."}, {"member": "HBr", "note": "A path with no barrier was found."}, {"member": "HCl", "note": "A path with no barrier was found."}, {"member": "HF", "note": "Its own record lists a doubt.", "r²SCAN+rVV10": -0.55, "rev-vdW-DF2": -0.47, "RPBE": -0.17}, {"member": "NF₃", "note": "A path with no barrier was found."}, {"member": "O₂", "note": "A path with no barrier was found."}, {"member": "O₃", "note": "A path with no barrier was found."}, {"member": "SF₆", "note": "A path with no barrier was found."}, {"member": "XeF₂", "note": "A path with no barrier was found."}], "agreement": {"margin": 0.03, "all methods but RPBE": {"on_each_member's_sign": {"agree": 4, "disagree": 0}, "on_each_pair's_order": {"agree": 6, "disagree": 0}}, "all methods": {"on_each_member's_sign": {"agree": 3, "disagree": 1}, "on_each_pair's_order": {"agree": 6, "disagree": 0}}, "rev-vdW-DF2 against r²SCAN+rVV10": {"on_each_member's_sign": {"agree": 4, "disagree": 0}, "on_each_pair's_order": {"agree": 6, "disagree": 0}, "mean_difference": -0.0125, "mean_absolute_difference_as_percent_of_the_mean_size": 13.6, "mean_absolute_difference_in_changes_between_members_as_percent_of_their_mean_size": 16.6}, "RPBE against r²SCAN+rVV10": {"on_each_member's_sign": {"agree": 3, "disagree": 1}, "on_each_pair's_order": {"agree": 6, "disagree": 0}, "mean_difference": 0.51, "mean_absolute_difference_as_percent_of_the_mean_size": 132.5, "mean_absolute_difference_in_changes_between_members_as_percent_of_their_mean_size": 20.7}}}, {"quantity": "the reaction energy, in eV", "methods_and_checks": ["Plane-wave PAW DFT on slabs in the DFT code, with no zero-point terms. A learned potential proposed the structures, r²SCAN+rVV10 converged them, and any other method is a single point on those. This sort of step hasn't been checked against measurements. Where 17 saddles from the same search were set against experiments, mostly for small molecules on silicon and metals, r²SCAN+rVV10's energy from the gas was off by 0.38 eV on average (70% of their mean size), and too low in 16. In a related check of 14 measured bonds of H, O, Cl and I atoms to metals, r²SCAN+rVV10 overbound by a mean 12% (28% in the four with a halogen), where RPBE erred by 5%. RPBE has no dispersion term, so can put a state that dispersion binds, as it does a large adsorbed molecule, far too high. The methods' agreement is therefore also counted without it. A member's note names its product. In a plain one just one of the gas's bonds has parted, no halogen has taken the site of one of the surface's anions, and no two of those have bonded. A product that has reacted further can lie far lower, and so doesn't compare with plain ones."], "members": [{"member": "CCl₄", "note": "Its own record lists a doubt. The value isn't for a plain product, since three of the gas's bonds have parted. A separate search gave no usable product with just one of the gas's bonds parted. Its path ends as CCl (on 3 Ti) + 3 Cl (each on 3 Ti). It's to the lowest product found, which is at another bond or site than the path. The path's own is -12.12 eV in r²SCAN+rVV10. The lowest product found with the same fragments as the path's end is another form of CCl (on 3 Ti) + 3 Cl (each on 3 Ti).", "r²SCAN+rVV10": -12.81, "rev-vdW-DF2": -12.48, "RPBE": -10.5}, {"member": "CF₄", "note": "Its own record lists a doubt. Its path ends as CF₃ (on 3 Ti) + F (on 3 Ti).", "r²SCAN+rVV10": -3.85, "rev-vdW-DF2": -3.77, "RPBE": -2.67}, {"member": "CHF₃", "note": "Its own record lists a doubt. Its path ends as CHF₂ (on 3 Ti) + F (on 3 Ti). It's to the lowest product found, which is at another bond or site than the path. The path's own is -3.70 eV in r²SCAN+rVV10. The lowest product found with no other bond of the gas parted is another form of CHF₂ (on 3 Ti) + F (on 3 Ti).", "r²SCAN+rVV10": -3.89, "rev-vdW-DF2": -3.77, "RPBE": -2.62}, {"member": "CH₃Cl", "note": "Its own record lists a doubt. Its path ends as CH₃ (on 3 Ti) + Cl (on 3 Ti). It's to the lowest product found, which is at another bond or site than the path. The path's own is -4.78 eV in r²SCAN+rVV10. The lowest product found with no other bond of the gas parted is another form of CH₃ (on 3 Ti) + Cl (on 3 Ti).", "r²SCAN+rVV10": -5.06, "rev-vdW-DF2": -4.9, "RPBE": -3.82}, {"member": "CH₃F", "note": "Its own record lists a doubt. Its path ends as CH₃ (on 3 Ti) + F (on 3 Ti). It's to the lowest product found, which is at another bond or site than the path. The path's own is -4.73 eV in r²SCAN+rVV10. The lowest product found with no other bond of the gas parted is another form of CH₃ (on 3 Ti) + F (on 3 Ti).", "r²SCAN+rVV10": -4.95, "rev-vdW-DF2": -4.75, "RPBE": -3.77}, {"member": "ClF₃", "note": "Its own record lists a doubt. The value isn't for a plain product, since three of the gas's bonds have parted. A separate search gave no usable product with just one of the gas's bonds parted. Its path ends as Cl (on 3 Ti) + 3 F (each on 3 Ti). It's to the lowest product found, which is at another bond or site than the path. The path's own is -18.30 eV in r²SCAN+rVV10. The lowest product found with the same fragments as the path's end is another form of Cl (on 3 Ti) + 3 F (each on 3 Ti).", "r²SCAN+rVV10": -18.57, "rev-vdW-DF2": -17.71, "RPBE": -16.12}, {"member": "Cl₂", "note": "Its own record lists a doubt. Its path ends as 2 Cl (each on 3 Ti). It's to the lowest product found, which is at another bond or site than the path. The path's own is -8.04 eV in r²SCAN+rVV10. The lowest product found is another form of 2 Cl (each on 3 Ti).", "r²SCAN+rVV10": -8.08, "rev-vdW-DF2": -7.81, "RPBE": -6.69}, {"member": "HBr", "note": "Its own record lists a doubt. Its path ends as Br (on 3 Ti) + H (on 3 Ti). It's to the lowest product found, which is at another bond or site than the path. The path's own is -4.05 eV in r²SCAN+rVV10. The lowest product found is another form of Br (on 3 Ti) + H (on 3 Ti).", "r²SCAN+rVV10": -4.61, "rev-vdW-DF2": -4.52, "RPBE": -3.73}, {"member": "HCl", "note": "Its own record lists a doubt. Its path ends as Cl (on 3 Ti) + H (on 3 Ti). It's to the lowest product found, which is at another bond or site than the path. The path's own is -3.91 eV in r²SCAN+rVV10. The lowest product found is another form of Cl (on 3 Ti) + H (on 3 Ti).", "r²SCAN+rVV10": -4.48, "rev-vdW-DF2": -4.41, "RPBE": -3.63}, {"member": "HF", "note": "Its own record lists a doubt. Its path ends as F (on 3 Ti) + H (on 3 Ti). It's to the lowest product found, which is at another bond or site than the path. The path's own is -3.79 eV in r²SCAN+rVV10. The lowest product found is another form of F (on 3 Ti) + H (on 3 Ti).", "r²SCAN+rVV10": -4.15, "rev-vdW-DF2": -4.0, "RPBE": -3.34}, {"member": "NF₃", "note": "Its own record lists a doubt. The value isn't for a plain product, since three of the gas's bonds have parted. A separate search gave no usable product with just one of the gas's bonds parted. Its path ends as 3 F (each on 3 Ti) + N (on 3 Ti). It's to the lowest product found, which is at another bond or site than the path. The path's own is -16.96 eV in r²SCAN+rVV10. The lowest product found with the same fragments as the path's end is another form of 3 F (each on 3 Ti) + N (on 3 Ti).", "r²SCAN+rVV10": -17.92, "rev-vdW-DF2": -17.21, "RPBE": -15.51}, {"member": "O₂", "note": "Its own record lists a doubt. Its path ends as 2 O (each on 3 Ti).", "r²SCAN+rVV10": -11.57, "rev-vdW-DF2": -11.33, "RPBE": -10.17}, {"member": "O₃", "note": "Its own record lists a doubt. The value isn't for a plain product, since two of the gas's bonds have parted. A separate search gave no usable product with just one of the gas's bonds parted. Its path ends as 3 O (each on 3 Ti). It's to the lowest product found, which is at another bond or site than the path. The path's own is -17.87 eV in r²SCAN+rVV10. The lowest product found with the same fragments as the path's end is another form of 3 O (each on 3 Ti).", "r²SCAN+rVV10": -19.23, "rev-vdW-DF2": -18.33, "RPBE": -16.77}, {"member": "SF₆", "note": "Its own record lists a doubt. The value isn't for a plain product, since six of the gas's bonds have parted. A separate search gave no usable product with just one of the gas's bonds parted. Its path ends as 6 F (each on 3 Ti) + S (on 3 Ti).", "r²SCAN+rVV10": -24.75, "rev-vdW-DF2": -24.07, "RPBE": -21.76}, {"member": "XeF₂", "note": "Its own record lists a doubt. Its path ends as F (on 3 Ti) + XeF (on 3 Ti by its Xe, 2.9 Å away, as an anion with a Bader charge of -0.6). It's to the lowest product found, which is at another bond or site than the path. The path's own is -5.50 eV in r²SCAN+rVV10. The lowest product found with no other bond of the gas parted is F (on 3 Ti) + XeF (on 3 Ti by its Xe, 3.0 Å away, as an anion with a Bader charge of -0.7).", "r²SCAN+rVV10": -5.59, "rev-vdW-DF2": -5.37, "RPBE": -4.49}], "agreement": {"margin": 0.03, "all methods but RPBE": {"on_each_member's_sign": {"agree": 15, "disagree": 0}, "on_each_pair's_order": {"agree": 104, "disagree": 0, "too_close_to_tell": 1}}, "all methods": {"on_each_member's_sign": {"agree": 15, "disagree": 0}, "on_each_pair's_order": {"agree": 104, "disagree": 1}}, "rev-vdW-DF2 against r²SCAN+rVV10": {"on_each_member's_sign": {"agree": 15, "disagree": 0}, "on_each_pair's_order": {"agree": 104, "disagree": 0, "too_close_to_tell": 1}, "mean_difference": 0.339, "mean_absolute_difference_as_percent_of_the_mean_size": 3.4, "mean_absolute_difference_in_changes_between_members_as_percent_of_their_mean_size": 4.1}, "RPBE against r²SCAN+rVV10": {"on_each_member's_sign": {"agree": 15, "disagree": 0}, "on_each_pair's_order": {"agree": 104, "disagree": 1}, "mean_difference": 1.59, "mean_absolute_difference_as_percent_of_the_mean_size": 16.0, "mean_absolute_difference_in_changes_between_members_as_percent_of_their_mean_size": 10.4}}}, {"quantity": "the adsorption energy, in eV", "methods_and_checks": ["Plane-wave PAW DFT on slabs in the DFT code, with no zero-point terms. A learned potential proposed the structures, r²SCAN+rVV10 converged them, and any other method is a single point on those. This sort of step hasn't been checked against measurements. Where 17 saddles from the same search were set against experiments, mostly for small molecules on silicon and metals, r²SCAN+rVV10's energy from the gas was off by 0.38 eV on average (70% of their mean size), and too low in 16. In a related check of 14 measured bonds of H, O, Cl and I atoms to metals, r²SCAN+rVV10 overbound by a mean 12% (28% in the four with a halogen), where RPBE erred by 5%. RPBE has no dispersion term, so can put a state that dispersion binds, as it does a large adsorbed molecule, far too high. The methods' agreement is therefore also counted without it."], "members": [{"member": "CF₄", "note": "Its own record lists a doubt.", "r²SCAN+rVV10": -0.16, "rev-vdW-DF2": -0.11, "RPBE": 0.09}, {"member": "CHF₃", "note": "Its own record lists a doubt.", "r²SCAN+rVV10": -0.26, "rev-vdW-DF2": -0.17, "RPBE": 0.18}, {"member": "CH₃Cl", "note": "Its own record lists a doubt.", "r²SCAN+rVV10": -0.71, "rev-vdW-DF2": -0.67, "RPBE": -0.15}, {"member": "CH₃F", "note": "Its own record lists a doubt.", "r²SCAN+rVV10": -0.52, "rev-vdW-DF2": -0.42, "RPBE": -0.02}, {"member": "HF", "note": "Its own record lists a doubt.", "r²SCAN+rVV10": -0.56, "rev-vdW-DF2": -0.47, "RPBE": -0.19}, {"member": "SF₆", "note": "Its own record lists a doubt.", "r²SCAN+rVV10": -0.21, "rev-vdW-DF2": -0.19, "RPBE": 0.17}], "agreement": {"margin": 0.03, "all methods but RPBE": {"on_each_member's_sign": {"agree": 6, "disagree": 0}, "on_each_pair's_order": {"agree": 14, "disagree": 0, "too_close_to_tell": 1}}, "all methods": {"on_each_member's_sign": {"agree": 2, "disagree": 3, "too_close_to_tell": 1}, "on_each_pair's_order": {"agree": 11, "disagree": 3, "too_close_to_tell": 1}}, "rev-vdW-DF2 against r²SCAN+rVV10": {"on_each_member's_sign": {"agree": 6, "disagree": 0}, "on_each_pair's_order": {"agree": 14, "disagree": 0, "too_close_to_tell": 1}, "mean_difference": 0.065, "mean_absolute_difference_as_percent_of_the_mean_size": 16.1, "mean_absolute_difference_in_changes_between_members_as_percent_of_their_mean_size": 14.5}, "RPBE against r²SCAN+rVV10": {"on_each_member's_sign": {"agree": 2, "disagree": 3, "too_close_to_tell": 1}, "on_each_pair's_order": {"agree": 11, "disagree": 3, "too_close_to_tell": 1}, "mean_difference": 0.417, "mean_absolute_difference_as_percent_of_the_mean_size": 103.3, "mean_absolute_difference_in_changes_between_members_as_percent_of_their_mean_size": 49.3}}}]}